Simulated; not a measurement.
{"formula": "MgCd4O5", "space_group": "I4/m", "property": "dielectric response", "method": {"name": "r²SCAN perturbation theory, at 0 K", "program": "dft", "known_error": "In our tests against measurements, in r²SCAN, electronic permittivities of main-group and closed-shell compounds were typically 4% too high (65 crystals), and static ones from 20 to 40 were 16% off (20, mostly measured at room temperature)."}, "notes": ["In our tests on crystals that have gaps under 1.5 eV and no Pb or Bi, the electronic permittivity was up to 40% off.", "The indices and the reflectance, at normal incidence, hold well below the gap and above the vibrations, and the polarisability is by Clausius and Mossotti's relation. A single permittivity is a mean over directions, and the single index and the reflectance follow from the mean electronic permittivity. The principal indices are listed lowest first, and the birefringence is their spread.", "Tensors have x along a and y in the plane of a and b, and a Born tensor is that of the atom at its site's listed position, with a row for each direction of the field. An element's sites are numbered in the structure's order.", "The listed frequencies are harmonic, at Γ and transverse, with each degenerate set given once. Stability away from Γ wasn't calculated.", "The remaining notes are on the crystal's structure and ground state.", "The gap of an oxide of Zn, Cd, In or tetravalent Sn in r²SCAN is often half the real one."], "caution": "Some of these results are doubtful; see the notes after them.", "values": {"static_permittivity": 24.5, "electronic_permittivity": 5.17, "ionic_permittivity": 19.3, "refractive_index": 2.27, "principal_refractive_indices": [2.263, 2.263, 2.297], "birefringence": 0.033, "reflectance_below_the_gap": 0.151, "electronic_polarisability_Å3_per_formula_unit": 17.2, "static_permittivity_tensor": [[17.8, 0, 0], [0, 17.8, 0], [0, 0, 37.9]], "electronic_permittivity_tensor": [[5.12, 0, 0], [0, 5.12, 0], [0, 0, 5.27]], "born_charges_e": [{"site": "Mg", "mean": 2.17, "tensor": [[2.23, -0.01, 0], [0.01, 2.23, 0], [0, 0, 2.04]]}, {"site": "Cd", "mean": 2.41, "tensor": [[2.46, 0.04, 0], [0.03, 2.3, 0], [0, 0, 2.46]]}, {"site": "O1", "mean": -2.35, "tensor": [[-2.49, 0.07, 0], [-0.07, -2.49, 0], [0, 0, -2.06]]}, {"site": "O2", "mean": -2.36, "tensor": [[-2.4, -0.07, 0], [-0.03, -2.23, 0], [0, 0, -2.46]]}], "infrared_active_frequencies_cm-1": [105, 125, 240, 240, 305, 358, 375, 438], "permittivity_that_each_adds": [8.96, 1.35, 4.48, 1.01, 1.86, 0.47, 0.91, 0.29], "other_optical_frequencies_cm-1": [112, 123, 125, 134, 152, 171, 263, 307, 387, 388, 390, 442], "highest_polar_longitudinal_frequency_cm-1": 520}, "structure": {"cell": {"a": 7.316, "c": 4.623}, "sites": [["Mg", "2a", 0, 0, 0], ["Cd", "8h", 0.2016, 0.4023, 0], ["O", "2b", 0, 0, 0.5], ["O", "8h", 0.0878, 0.7193, 0]], "relaxed_in": "r²SCAN", "starting_structure": "a calculated one from the Alexandria database"}, "ground_state": {"method": "r²SCAN", "program": "dft", "energy_above_hull_meV_per_atom": 45, "magnetic_order": "none"}, "notes_on_the_results": {"notes": ["The k-mesh may be coarse for the vibrations. It wasn't refined further, since a small error in their forces would change the static permittivity by under 4%.", "Of the 19.3 that the ions add to the mean permittivity, 8.96 comes from the vibration at 105 cm⁻¹ (kinetic energy 52% O and 48% Mg), 4.48 from that at 240 cm⁻¹ (65% O, 25% Cd and 10% Mg) and 1.86 from that at 305 cm⁻¹ (78% Mg and 20% O). The polar vibrations' mean frequency, weighted by what each adds and taken over inverse squares, is 138 cm⁻¹.", "The lowest optical vibration's kinetic energy is 52% O and 48% Mg, and the highest one's 99% O.", "The structure's symmetry forbids piezoelectricity."]}, "run_times": {"this_property": ["r²SCAN DFPT Γ-point phonons, permittivity and Born charges with their ground state (10 atoms, 160 k-points, further k-points of its own for the field's response): 54 s on 16 vCPUs (AMD EPYC)."]}}